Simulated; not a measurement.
{"material": "amorphous SiO₂/largely crystalline HfO₂ with an oxide layer of Ba, at 10.9×10¹⁴ cations/cm²", "family": "thinner and thicker dipole layers between amorphous silica and largely crystalline hafnia", "design": {"dopant": "Ba", "codopant": null, "share": 50, "cations": 12}, "added_cations_1e14_per_cm2": {"Ba": 10.88}, "method": "Learned potentials made this structure. NEP89 quenched the two films, and PET-MAD relaxed them, and then, with every mass set to 25 u, melted the middle of the stack at 5000 K, held it at 3200 K for 4.5 ps, cooled it to 1400 K in 9 ps and then to 100 K, and relaxed it. r²SCAN at 500 eV (PAW, Γ point, dipole correction) then relaxed it for up to 12 steps, towards 0.12 eV/Å. Atoms tagged 0 stayed where the potentials put them, and those tagged 2 moved as one body. The undoped stacks' and crystalline oxides' values were calculated beforehand in the DFT code, with the same PAW files. A threshold shift is the vacuum step of a blank, which is the same stack with a layer of HfO₂, less this stack's. The blank's layer has as many cations as this one. What HSE06 adds to the blank is taken from a blank with eight. No cell was tested for whether bonds still join the silica to the hafnia.", "check_against_measurements": "At this dose the method failed its check. With La, Al and Y, mean shifts from the blank were 0.37 V off, where predicting no shift gives 0.29, though the three came out in the measured order. From the stack with no layer, which wasn't the check's zero, they were 0.20 V off. The measured values were interpolated or scaled from other doses, and the other elements and quantities are unchecked at this one. No measured shift was compared for Ba.", "limits": "There is no silicon channel, gate metal or fixed charge, and the layer was put at the interface by hand. The potentials have no explicit long-range electrostatics. PET-MAD's energies favour large dipoles more than r²SCAN's do, so it probably exaggerates differences between layers. The slab's free faces can set its gap. The melt's height is fixed by an assumed volume for each oxide, which the added thickness mostly repeats.", "note": "This is one small glass. Its step scatters from glass to glass by 0.6 to 1.2 V, depending on the layer, so only the mean of many is a prediction. A state's shares are as the DFT code divides it among the atoms, and another division would give other shares.", "zero_of_the_shifts": "The blank only adds HfO₂ to HfO₂, which should shift nothing, yet its vacuum step lies 0.41 ± 0.05 V from that of the stack with no layer, for an unknown cause. So the zero of these shifts is unsure by about that much, and those from the blank were mostly more negative than the measured ones.", "threshold_shift_of_all_cells_V": {"mean": -1.905, "standard_error": 0.092, "cells": 128, "mean_from_the_stack_with_no_layer": -1.495}, "r2SCAN": {"vacuum_step_hafnia_less_silica_eV": 0.647, "slab_gap_eV": 3.34, "highest_filled_state_shares": {"Si": 0.0, "O": 0.95, "Hf": 0.05, "Ba": 0.0}, "lowest_empty_state_shares": {"Si": 0.15, "O": 0.69, "Hf": 0.02, "Ba": 0.14}, "threshold_shift_V": -3.229, "largest_force_left_eV_per_angstrom": 0.106, "dopants": {"Ba": {"effective_coordination_number": 5.7, "oxygen_bond_angstrom": 2.719, "share_of_its_oxygens_on_Si": 0.78, "share_of_its_oxygens_on_Hf": 0.45}}, "Si_O_Si_bridges": 35, "oxygens_on_one_Si": 26, "O_O_bonds": 0}, "structure_from_the_learned_potentials": {"cell_angstrom": [10.5, 10.5, 31.0], "elements": "Si O O O O O Si O O O O O Si Si O Si O O O Si O O O Si O Si Si Si O O Si Si O Si Si Si O O O Si Si O Si O O Si O O O O O Si O Si O O O O Si O Si O Si O O O O O O O O O O O O O O O Hf Hf O O O O O Hf Hf Hf Hf O O O O O O O Hf O Hf Hf O Hf O Hf Hf O O O O O Hf O O O O O O Hf O O O Hf O O Hf Hf O Hf O O Hf O Hf Hf O Hf O O O O O O Hf Hf O O O O O O Ba Ba Ba Ba Ba Ba O O O Ba Ba O O Ba O Ba Ba Ba", "tags": "110111110011111110000100100001110110001000001000001010101010001011100111111222121221212111212211212222212221112112122112121111122212212211122211111111111111111111111111", "positions_angstrom": [[4.289, 1.044, 11.401], [2.907, 1.236, 12.148], [5.498, 1.942, 7.711], [8.879, 9.717, 15.032], [10.14, 1.915, 10.151], [3.576, 8.121, 9.734], [2.609, 6.85, 9.363], [2.856, 3.945, 16.783], [8.62, 5.064, 6.612], [3.021, 6.167, 7.918], [3.828, 6.869, 13.894], [8.814, 6.479, 11.611], [4.922, 8.517, 10.506], [10.314, 9.035, 14.695], [0.12, 3.168, 12.362], [0.77, 6.366, 15.944], [0.085, 5.112, 10.176], [2.45, 4.68, 5.708], [6.457, 4.384, 7.94], [3.416, 8.642, 6.172], [3.221, 0.674, 7.351], [8.143, 5.787, 9.197], [1.993, 8.897, 6.968], [6.089, 3.212, 6.889], [8.403, 3.834, 11.016], [8.752, 9.887, 7.234], [2.376, 6.126, 6.403], [6.188, 8.374, 7.723], [5.011, 3.895, 5.886], [4.811, 9.99, 11.146], [5.867, 4.735, 14.79], [5.316, 7.31, 13.401], [9.232, 0.253, 5.934], [9.061, 5.342, 10.496], [9.368, 2.563, 11.567], [0.744, 7.982, 7.495], [3.233, 3.182, 7.704], [9.786, 8.64, 7.406], [1.144, 7.574, 9.036], [7.53, 5.58, 7.727], [8.826, 3.444, 6.513], [0.48, 1.343, 7.551], [0.002, 1.269, 5.992], [3.533, 9.895, 5.142], [2.767, 5.822, 10.562], [3.462, 3.5, 6.105], [7.404, 2.807, 6.041], [4.726, 8.61, 7.106], [8.807, 0.345, 8.553], [3.287, 2.171, 5.198], [5.823, 0.215, 17.07], [3.953, 1.818, 8.253], [5.515, 1.889, 11.975], [2.821, 0.724, 5.745], [2.984, 1.533, 17.979], [9.991, 2.781, 5.585], [0.838, 2.159, 16.413], [9.069, 2.975, 8.055], [6.872, 0.175, 18.27], [6.768, 6.92, 7.305], [9.789, 1.638, 8.612], [0.836, 6.633, 6.565], [1.969, 2.681, 17.43], [7.237, 9.408, 7.059], [5.365, 7.464, 11.695], [3.914, 1.653, 9.824], [8.606, 1.384, 12.327], [3.229, 7.18, 5.491], [1.272, 0.677, 5.231], [6.391, 0.176, 19.891], [1.044, 9.732, 15.494], [6.125, 8.526, 9.363], [0.9, 8.748, 21.627], [8.87, 5.438, 22.209], [8.974, 1.944, 22.202], [10.039, 5.431, 25.809], [1.982, 5.437, 25.848], [7.55, 3.688, 24.04], [2.527, 1.921, 20.233], [0.834, 0.181, 25.429], [1.257, 3.128, 18.858], [10.077, 3.68, 23.851], [1.984, 8.93, 25.848], [6.033, 8.595, 14.006], [4.784, 5.443, 25.79], [10.371, 0.244, 21.706], [3.415, 8.935, 24.314], [10.262, 3.805, 21.744], [3.252, 5.348, 15.269], [3.68, 7.418, 20.171], [4.786, 1.942, 25.792], [7.728, 1.591, 18.324], [10.076, 7.182, 23.852], [4.825, 7.187, 23.831], [0.975, 2.209, 21.621], [6.165, 5.431, 21.747], [8.667, 5.438, 24.336], [2.3, 6.838, 16.388], [8.667, 1.938, 24.336], [0.835, 7.183, 25.43], [7.552, 7.19, 24.04], [6.075, 0.191, 25.423], [4.784, 8.94, 25.788], [2.49, 9.071, 20.39], [0.836, 3.682, 25.431], [2.296, 0.183, 24.03], [4.824, 3.686, 23.835], [3.742, 0.191, 20.174], [6.193, 8.982, 21.876], [3.74, 5.421, 22.216], [6.077, 3.689, 25.423], [9.013, 7.205, 20.158], [6.218, 1.852, 21.919], [7.224, 5.44, 25.853], [3.668, 9.006, 22.226], [2.299, 3.686, 24.033], [10.04, 8.939, 25.808], [7.679, 8.848, 20.497], [3.641, 1.923, 22.125], [1.986, 1.932, 25.848], [6.457, 3.579, 20.137], [6.077, 7.19, 25.42], [10.466, 5.786, 17.177], [5.23, 5.556, 16.081], [4.969, 7.14, 21.661], [7.573, 5.46, 20.235], [6.466, 7.248, 20.073], [3.416, 1.935, 24.316], [7.227, 1.942, 25.858], [7.549, 0.192, 24.042], [4.946, 3.746, 21.676], [7.224, 8.942, 25.854], [3.415, 5.438, 24.316], [5.041, 0.178, 21.74], [2.296, 7.185, 24.029], [8.667, 8.941, 24.334], [8.963, 0.187, 20.324], [0.786, 5.482, 21.273], [3.769, 3.543, 20.023], [4.823, 0.188, 23.835], [10.044, 1.932, 25.804], [10.075, 0.179, 23.849], [10.188, 7.112, 21.775], [7.702, 1.968, 20.55], [4.489, 4.103, 14.128], [0.036, 8.972, 13.088], [7.471, 5.287, 18.27], [1.829, 8.652, 18.582], [7.796, 9.31, 18.312], [9.009, 3.65, 20.177], [6.881, 0.986, 14.35], [7.596, 7.254, 16.713], [5.855, 4.335, 11.441], [3.382, 9.358, 16.768], [8.202, 8.959, 12.032], [2.134, 5.723, 19.036], [10.261, 7.442, 15.221], [6.296, 5.931, 13.678], [1.258, 5.321, 14.732], [10.412, 10.302, 17.915], [1.861, 3.425, 10.475], [6.971, 3.658, 15.173], [8.914, 8.911, 22.197], [5.363, 3.245, 17.84], [1.185, 0.276, 20.143], [1.078, 1.37, 13.895], [9.247, 3.615, 17.414], [0.879, 6.552, 12.382]]}, "structure_after_r2SCAN": {"cell_angstrom": [10.5, 10.5, 31.0], "elements": "Si O O O O O Si O O O O O Si Si O Si O O O Si O O O Si O Si Si Si O O Si Si O Si Si Si O O O Si Si O Si O O Si O O O O O Si O Si O O O O Si O Si O Si O O O O O O O O O O O O O O O Hf Hf O O O O O Hf Hf Hf Hf O O O O O O O Hf O Hf Hf O Hf O Hf Hf O O O O O Hf O O O O O O Hf O O O Hf O O Hf Hf O Hf O O Hf O Hf Hf O Hf O O O O O O Hf Hf O O O O O O Ba Ba Ba Ba Ba Ba O O O Ba Ba O O Ba O Ba Ba Ba", "tags": "110111110011111110000100100001110110001000001000001010101010001011100111111222121221212111212211212222212221112112122112121111122212212211122211111111111111111111111111", "positions_angstrom": [[4.308, 1.11, 11.38], [2.94, 1.304, 12.138], [5.498, 1.942, 7.711], [8.865, 9.873, 14.873], [10.14, 1.953, 10.136], [3.582, 8.181, 9.667], [2.635, 6.887, 9.347], [2.72, 4.121, 16.493], [8.62, 5.064, 6.612], [3.021, 6.167, 7.918], [3.846, 7.087, 13.742], [8.873, 6.608, 11.535], [4.919, 8.593, 10.452], [10.304, 9.234, 14.494], [0.098, 3.292, 12.284], [0.716, 6.546, 15.666], [0.095, 5.184, 10.068], [2.45, 4.68, 5.708], [6.457, 4.384, 7.94], [3.416, 8.642, 6.172], [3.221, 0.674, 7.351], [8.135, 5.84, 9.177], [1.993, 8.897, 6.968], [6.089, 3.212, 6.889], [8.404, 3.937, 10.964], [8.752, 9.887, 7.234], [2.376, 6.126, 6.403], [6.188, 8.374, 7.723], [5.011, 3.895, 5.886], [4.798, 10.056, 11.092], [5.802, 4.864, 14.613], [5.357, 7.443, 13.283], [9.232, 0.253, 5.934], [9.088, 5.429, 10.464], [9.347, 2.662, 11.52], [0.744, 7.982, 7.495], [3.233, 3.182, 7.704], [9.786, 8.64, 7.406], [1.16, 7.6, 9.035], [7.53, 5.58, 7.727], [8.826, 3.444, 6.513], [0.48, 1.343, 7.551], [0.002, 1.269, 5.992], [3.533, 9.895, 5.142], [2.825, 5.878, 10.55], [3.462, 3.5, 6.105], [7.404, 2.807, 6.041], [4.726, 8.61, 7.106], [8.807, 0.345, 8.553], [3.287, 2.171, 5.198], [5.662, 0.506, 16.768], [3.953, 1.818, 8.253], [5.546, 1.96, 11.9], [2.821, 0.724, 5.745], [2.789, 1.726, 17.673], [9.991, 2.781, 5.585], [0.638, 2.388, 16.155], [9.069, 2.975, 8.055], [6.709, 0.446, 17.976], [6.768, 6.92, 7.305], [9.789, 1.638, 8.612], [0.836, 6.633, 6.565], [1.796, 2.895, 17.15], [7.237, 9.408, 7.059], [5.395, 7.531, 11.59], [3.902, 1.699, 9.815], [8.571, 1.496, 12.266], [3.229, 7.18, 5.491], [1.272, 0.677, 5.231], [6.201, 0.461, 19.571], [1.019, 9.886, 15.335], [6.135, 8.591, 9.334], [0.7, 9.027, 21.357], [8.673, 5.725, 21.875], [8.784, 2.23, 21.887], [9.837, 5.718, 25.49], [1.78, 5.723, 25.53], [7.348, 3.975, 23.722], [2.344, 2.178, 19.949], [0.632, 0.468, 25.11], [1.096, 3.373, 18.563], [9.874, 3.967, 23.533], [1.781, 9.217, 25.53], [6.119, 8.718, 13.851], [4.581, 5.729, 25.471], [10.171, 0.526, 21.41], [3.212, 9.222, 23.995], [10.074, 4.087, 21.443], [3.198, 5.531, 15.049], [3.542, 7.733, 19.825], [4.583, 2.229, 25.473], [7.569, 1.852, 18.012], [9.874, 7.469, 23.534], [4.622, 7.474, 23.513], [0.784, 2.497, 21.311], [5.979, 5.712, 21.451], [8.465, 5.725, 24.018], [2.232, 7.018, 16.144], [8.464, 2.225, 24.017], [0.632, 7.47, 25.112], [7.35, 7.477, 23.722], [5.873, 0.477, 25.105], [4.581, 9.227, 25.469], [2.286, 9.338, 20.123], [0.633, 3.969, 25.112], [2.094, 0.469, 23.712], [4.622, 3.972, 23.517], [3.554, 0.441, 19.851], [6.005, 9.272, 21.562], [3.542, 5.706, 21.867], [5.874, 3.976, 25.104], [8.834, 7.501, 19.828], [6.032, 2.116, 21.611], [7.021, 5.727, 25.534], [3.474, 9.279, 21.91], [2.096, 3.972, 23.715], [9.837, 9.226, 25.489], [7.489, 9.121, 20.191], [3.446, 2.194, 21.802], [1.783, 2.219, 25.529], [6.284, 3.862, 19.851], [5.874, 7.477, 25.102], [10.345, 6.016, 16.87], [5.14, 5.671, 15.887], [4.791, 7.424, 21.347], [7.404, 5.732, 19.954], [6.292, 7.514, 19.777], [3.213, 2.222, 23.998], [7.024, 2.228, 25.54], [7.346, 0.479, 23.723], [4.76, 4.034, 21.368], [7.021, 9.228, 25.535], [3.212, 5.724, 23.997], [4.846, 0.454, 21.429], [2.093, 7.472, 23.71], [8.464, 9.228, 24.016], [8.779, 0.461, 20.017], [0.588, 5.767, 20.961], [3.599, 3.796, 19.703], [4.621, 0.475, 23.516], [9.841, 2.219, 25.486], [9.872, 0.466, 23.53], [9.994, 7.397, 21.463], [7.519, 2.248, 20.255], [4.436, 4.294, 13.865], [0.042, 9.287, 12.886], [7.35, 5.541, 17.985], [1.57, 8.854, 18.346], [7.612, 9.576, 18.0], [8.836, 3.911, 19.866], [6.82, 1.122, 14.287], [7.634, 7.462, 16.468], [5.824, 4.424, 11.348], [3.283, 9.567, 16.679], [8.181, 9.159, 11.937], [2.012, 5.96, 18.802], [10.26, 7.609, 14.858], [6.31, 6.06, 13.548], [1.225, 5.506, 14.459], [10.239, 10.552, 17.658], [1.859, 3.506, 10.494], [6.869, 3.755, 14.997], [8.713, 9.187, 21.878], [5.201, 3.448, 17.587], [1.006, 0.543, 19.867], [1.051, 1.5, 13.786], [9.092, 3.854, 17.157], [0.89, 6.868, 12.231]]}, "run_times": ["melt and quench of 2 cells with the learned potential PET-MAD, 64 runs (168 atoms): 2,013 to 5,289 s each on 4 vCPUs (AMD EPYC, Intel Xeon).", "r²SCAN relaxation, 127 runs (168 atoms): 137 to 1,746 s each on 16 vCPUs (AMD EPYC, Intel Xeon).", "HSE06 single point, 4 runs (168 atoms): 495 to 1,125 s each on 16 vCPUs (AMD EPYC, Intel Xeon).", "r²SCAN relaxation (168 atoms): 643 s on 16 vCPUs (AMD EPYC)."]}